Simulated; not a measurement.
{"series": "CH3CH2I* → CH3CHI* + H* on Rh(111)", "what_changes": "the layer that covers the face", "about": "These values are gathered from the members' own records, and the series may have further members that aren't given here. A pair of members is compared in the methods that have both. The methods disagree on it if two put it in opposite orders, each by more than any stated margin, and it's otherwise too close to tell if one is within that margin. Signs are counted likewise. A percentage is null where the mean size is within the margin. Agreement between methods doesn't show that they're right.", "quantities": [{"quantity": "the top above the free molecule, in eV", "methods_and_checks": ["Plane-wave PAW DFT. rev-vdW-DF2 made the structures and vibrations, from starts that learned potentials proposed, and r²SCAN+rVV10, optB88-vdW and RPBE are single points on those structures. optB88-vdW is close kin to rev-vdW-DF2, so their agreement shows little. RPBE has no dispersion, so it binds large fragments too weakly, to the slab and to each other. A star marks what is adsorbed. Energies are electronic, with no zero-point energy unless they say so. PET-MAD ran with D3 dispersion. A covered cell keeps its whole layer, and no barrier to getting through that is counted. Against 15 barriers of small molecules on Ru, Rh, Ir and NiAl, derived from measurements (three are those of functionals that match molecular beams, one of them RPBE), the mean absolute error was 0.41 eV (46% of the mean size) in rev-vdW-DF2, 0.50 (55%) in r²SCAN+rVV10, 0.35 (39%) in optB88-vdW and 0.16 (18%) in RPBE. On average rev-vdW-DF2 put the 7 from the gas 0.56 eV (77%) too low, the 5 splittings on the surface 0.29 eV (31%) too low and the 3 recombinations 0.28 eV (22%) too high. In rev-vdW-DF2, 29 differences between them of over 0.2 eV (0.87 on average) were 58% off, and 86% had the right sign. So rev-vdW-DF2 missed our pass mark (0.2 eV and 25%, with differences under 50% off and 85% right in sign). RPBE met it. Trends between faces are barely tested. No measured case had a halogen, a precursor or a large ligand, or was on Mo or a silicide. That check is of clean faces. Among spectators only two values were checked, water's binding among O on Ru and CO's barrier to burning among O on Rh (with 0.44 of a layer, against the measured 0.5), and the mean absolute error was 0.18 eV (20% of the mean size) in rev-vdW-DF2, 0.33 (37%) in r²SCAN+rVV10, 0.18 (21%) in optB88-vdW and 0.27 (30%) in RPBE. These are too few for a pass."], "members": [{"member": "none", "note": "On the lowest proposed path DFT couldn't converge this step's saddle, so the barrier is only an estimate, which may be too high or too low.", "rev-vdW-DF2": -0.99, "r²SCAN+rVV10": -1.3, "optB88-vdW": -0.88, "RPBE": 0.34}, {"member": "(Cp)*, 3 in the cell, or 1.9 a nm² (Cp is cyclopentadienyl, C5H5)", "note": "On the lowest proposed path DFT couldn't converge this step's saddle, so the barrier is only an estimate, which may be too high or too low. Its own record lists doubts.", "rev-vdW-DF2": -0.77, "r²SCAN+rVV10": -1.05, "optB88-vdW": -0.7, "RPBE": 0.79}, {"member": "(MeCp)*, 3 in the cell, or 1.9 a nm² (MeCp is methylcyclopentadienyl, C6H7)", "note": "On the lowest proposed path DFT couldn't converge this step's saddle, so the barrier is only an estimate, which may be too high or too low. Its own record lists doubts.", "rev-vdW-DF2": -0.77, "r²SCAN+rVV10": -1.06, "optB88-vdW": -0.73, "RPBE": 0.87}, {"member": "acac*, 3 in the cell, or 1.9 a nm² (acac is acetylacetonate, C5H7O2)", "note": "Its own record lists doubts.", "rev-vdW-DF2": -0.4, "r²SCAN+rVV10": -0.61, "optB88-vdW": -0.28, "RPBE": 1.29}, {"member": "Me-amd*, 4 in the cell, or 2.5 a nm² (Me-amd is N,N'-dimethylacetamidinate, C4H9N2)", "note": "Its own record lists doubts.", "rev-vdW-DF2": 0.09, "r²SCAN+rVV10": -0.24, "optB88-vdW": 0.15, "RPBE": 2.31}, {"member": "CH2CHCH2*, 3 in the cell, or 3.0 a nm²", "note": "Its own record lists doubts.", "rev-vdW-DF2": 0.0, "r²SCAN+rVV10": -0.26, "optB88-vdW": 0.06, "RPBE": 1.76}, {"member": "PF3*, 3 in the cell, or 3.0 a nm²", "note": "On the lowest proposed path DFT couldn't converge this step's saddle, so the barrier is only an estimate, which may be too high or too low. Its own record lists doubts.", "rev-vdW-DF2": -0.62, "r²SCAN+rVV10": -0.89, "optB88-vdW": -0.54, "RPBE": 1.18}, {"member": "I*, 5 in the cell, or 5.0 a nm²", "rev-vdW-DF2": 0.45, "r²SCAN+rVV10": 0.29, "optB88-vdW": 0.48, "RPBE": 2.07}, {"member": "Cl*, 6 in the cell, or 6.0 a nm²", "note": "Its own record lists doubts.", "rev-vdW-DF2": -0.05, "r²SCAN+rVV10": -0.26, "optB88-vdW": -0.04, "RPBE": 1.5}, {"member": "CO*, 10 in the cell, or 9.9 a nm²", "note": "Its own record lists doubts.", "rev-vdW-DF2": 0.37, "r²SCAN+rVV10": 0.02, "optB88-vdW": 0.46, "RPBE": 2.58}, {"member": "F*, 10 in the cell, or 9.9 a nm²", "note": "Its own record lists doubts.", "rev-vdW-DF2": -0.88, "r²SCAN+rVV10": -1.08, "optB88-vdW": -0.83, "RPBE": 0.73}], "agreement": {"margin": 0.05, "all methods but RPBE": {"on_each_member's_sign": {"agree": 7, "disagree": 2, "too_close_to_tell": 2}, "on_each_pair's_order": {"agree": 47, "disagree": 0, "too_close_to_tell": 8}}, "all methods": {"on_each_member's_sign": {"agree": 1, "disagree": 9, "too_close_to_tell": 1}, "on_each_pair's_order": {"agree": 46, "disagree": 2, "too_close_to_tell": 7}}, "r²SCAN+rVV10 against rev-vdW-DF2": {"on_each_member's_sign": {"agree": 7, "disagree": 1, "too_close_to_tell": 3}, "on_each_pair's_order": {"agree": 49, "disagree": 0, "too_close_to_tell": 6}, "mean_difference": -0.261, "mean_absolute_difference_as_percent_of_the_mean_size": 53.2, "mean_absolute_difference_in_changes_between_members_as_percent_of_their_mean_size": 11.5}, "optB88-vdW against rev-vdW-DF2": {"on_each_member's_sign": {"agree": 9, "disagree": 0, "too_close_to_tell": 2}, "on_each_pair's_order": {"agree": 51, "disagree": 0, "too_close_to_tell": 4}, "mean_difference": 0.0655, "mean_absolute_difference_as_percent_of_the_mean_size": 13.4, "mean_absolute_difference_in_changes_between_members_as_percent_of_their_mean_size": 6.5}, "RPBE against rev-vdW-DF2": {"on_each_member's_sign": {"agree": 3, "disagree": 6, "too_close_to_tell": 2}, "on_each_pair's_order": {"agree": 51, "disagree": 2, "too_close_to_tell": 2}, "mean_difference": 1.73, "mean_absolute_difference_as_percent_of_the_mean_size": 352.3, "mean_absolute_difference_in_changes_between_members_as_percent_of_their_mean_size": 48.4}}}]}